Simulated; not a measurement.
{"molecule": "PtCl2", "what": "How platinum dichloride ionises, takes up an electron and breaks into ions, in the gas", "formula": "Cl2Pt", "about": "Each species is calculated as one molecule in vacuum, in its lowest form found. Molecules are chosen to fill series, and some have never been made.", "series": ["The ions of MCl2, in the gas", "The ions of PtX2, in the gas", "The ions of PtClₙ, in the gas", "The ions of PtCl2(CO)ₙ, in the gas", "Ions by the loss of Cl from MCl2, in the gas", "Ions by the loss of X from PtX2, in the gas", "Ions by the loss of Cl from PtClₙ, in the gas", "Ions by the loss of Cl from PtCl2(CO)ₙ, in the gas"], "method": {"program": "PySCF 2.15.1, with density fitting. Our own code converges most of its orbitals, by direct minimisation, moves the atoms, and does some of its sums in a faster order.", "structures": "Relaxed in ωB97X-D3(BJ) and def2-TZVP (def2-SVP on C and H past 12 atoms), with core potentials beyond Kr, and with diffuse s and p functions for an anion. Differences of its forces gave the harmonic vibrations. Hirshfeld's charges and spins rest on spherical, spin-restricted Hartree–Fock atoms in their ground configurations, with fractional fillings.", "search": "A neutral's shapes, conformers and spins were searched with the learned potential OrbMol-v2, and then with DFT. Each ion was relaxed in its likely spins, first in def2-SVP, from the neutral's structure, from forms that the potential proposed and, with up to 8 atoms, from stretched and bent ones. It's the lowest form that any start reached, even if its bonds changed. Other isomers weren't searched for, and may lie lower.", "energies": "Differences of single points on those structures, with all electrons and scalar relativity (X2C), in x2c-TZVPPall with diffuse s, p and d functions (on H, x2c-TZVPall with a diffuse s). Each electronic state is the lowest found in ωB97X-D3(BJ), and the other methods start from it. Open shells are unrestricted, and so is a singlet where that was found to lower it. The main method is ωB97M-V, whose VV10 term is added after convergence, and B2GP-PLYP is a double hybrid. Each species has the spin that is lowest in ωB97M-V, unless all three other functionals put another lower. PBE0, and r²SCAN more so, tend to spread a hole or an extra electron too widely, which makes such ions too stable. An anion counts only if it holds its electron, in ωB97M-V and at its own structure, since the energy of one that doesn't depends on the basis.", "CCSD(T)": "On BHandHLYP's determinant of the same state, in x2c-QZVPPall with diffuse s to f functions (on H, x2c-TZVPPall with diffuse s and p). The empty orbitals are cut to the natural ones with fillings over about 10⁻⁴, and MP2 adds the rest. The valence is correlated, with the outer core of groups 1 to 12 and the filled d shell of groups 13 and 14. It isn't extrapolated to a complete basis.", "shared_terms": "Every method's value includes the same spin–orbit shift, from two-component X2C with Boettger's screening, in a split-valence basis, with 30% exact and 70% non-collinear Slater exchange, whose spin part is scaled where a transition metal's spin would otherwise change. In tests that scaling itself lowered a state by up to 0.14 eV (2% of an ionisation energy), and which states had it isn't recorded. The shift can also miss much of a degenerate level's lowering, which matters most in small radicals of heavy metals. Adiabatic values and thresholds are for 0 K, with the same unscaled zero-point energies. Vertical ones have none. An affinity is positive where the anion lies below the neutral.", "neutrals_whose_search_was_refined_in_PBE0-D3(BJ)_in_dft": ["PtCl2", "PtCl"]}, "checks_against_measurements": ["On 24 measured vertical ionisation energies of transition metals' compounds (d⁰ and d¹⁰ halides and oxides, metallocenes and two carbonyls), ωB97M-V is off by a mean of 0.22 eV (2.3%), which passes the limit of 5% that was set beforehand, as do its trends. It had no case like this one, so this counts as unchecked.", "On 23 measured adiabatic ionisation energies of transition metals' compounds (small oxides, carbonyls, Cp compounds and three monofluorides), ωB97M-V is off by a mean of 0.22 eV (2.9%), which passes the limit of 5% that was set beforehand, as do its trends. It had no case like this one, so this counts as unchecked.", "On 36 measured adiabatic electron affinities of transition metals' compounds (mostly oxides and carbonyls, with only two halides), ωB97M-V is off by a mean of 0.20 eV (9.8%), which passes the limit of 12% that was set beforehand, as do its trends. It had no case like this one, so this counts as unchecked.", "On 14 measured vertical detachment energies (two thirds of them of metal halides' closed-shell anions), ωB97M-V is off by a mean of 0.13 eV (2.7%), but that is too few to judge. It gave no value for 1 more. Its mean signed error is -2.0%, and its largest is 0.22 eV. Its differences between related molecules are 17% off, and 5 of the 5 that are clearly not zero have the right sign. The other methods' mean errors are PBE0-D3(BJ) 11.1% on 14, r²SCAN-D4 15.0% on 14, B2GP-PLYP-D3(BJ) 5.4% on 14, CCSD(T) 1.2% on 14.", "On 16 measured thresholds of dissociative ionisation (of halomethanes, three hydrides and three carbonyls), ωB97M-V is off by a mean of 0.25 eV (2.1%), which passes the limit of 3% that was set beforehand, as do its trends. It had no case like this one, so this counts as unchecked.", "Vertical affinities and the other thresholds have no check of their own."], "check_of_the_search": "120 of these molecules, of up to 25 atoms, were drawn at random and calculated again from other starts, with twice the search. Of 63 main-group ones, 59 kept their ionisation energies and adiabatic affinity within 0.05 eV (about 0.5% of an ionisation energy), and in 1 a value changed by over 0.2 eV or only one search found the ion. Of 57 with a transition metal, 54 kept their ionisation energies and adiabatic affinity within 0.05 eV (about 0.5% of an ionisation energy), and in none a value changed by over 0.2 eV or only one search found the ion.", "check_in_a_second_code": "Psi4 1.11 repeated ωB97M-V's single points for 56 small molecules drawn at random, from its own first guess and with no search for the electronic state. Of 99 adiabatic ionisation energies and affinities, 88 agree within 0.02 eV (about 0.2% of an ionisation energy, or 1% of an affinity), and 9 differ by over 0.1 eV. In 8 of those Psi4's total energies are the higher, as they would be if it stopped in a higher state. The median difference is 0.3 meV. ", "ionisation": {"vertical_ionisation_energy": {"eV": {"ωB97M-V": 10.59, "PBE0-D3(BJ)": 10.42, "r²SCAN-D4": 10.46, "B2GP-PLYP-D3(BJ)": 10.43, "CCSD(T)": 10.64}, "agreement": "They agree on its sign, and span 0.22 eV (2% of ωB97M-V's).", "of_which_eV": {"spin–orbit": 0.06}}, "adiabatic_ionisation_energy": {"eV": {"ωB97M-V": 10.56, "PBE0-D3(BJ)": 10.39, "r²SCAN-D4": 10.44, "B2GP-PLYP-D3(BJ)": 10.41, "CCSD(T)": 10.62}, "agreement": "They agree on its sign, and span 0.23 eV (2% of ωB97M-V's).", "of_which_eV": {"zero-point": 0.01, "spin–orbit": 0.05}}, "the_ion's_relaxation_from_the_neutral's_structure_in_ωB97M-V_eV": -0.02, "the_orbital_that_is_emptied_in_ωB97M-V": {"percent_on": {"Pt 5d": 52, "Pt 6s": 34, "Cl 3p": 13}, "rms_radius_Å": 1.4, "without_that_electron_it_is_a": "quartet"}}, "attachment": {"vertical_electron_affinity": {"eV": {"ωB97M-V": 3.45, "PBE0-D3(BJ)": 3.3, "r²SCAN-D4": 3.13, "B2GP-PLYP-D3(BJ)": 3.46, "CCSD(T)": 3.46}, "agreement": "They agree on its sign, and span 0.33 eV (10% of ωB97M-V's).", "of_which_eV": {"spin–orbit": 0.03}}, "adiabatic_electron_affinity": {"eV": {"ωB97M-V": 3.62, "PBE0-D3(BJ)": 3.41, "r²SCAN-D4": 3.23, "B2GP-PLYP-D3(BJ)": 3.58, "CCSD(T)": 3.59}, "agreement": "They agree on its sign, and span 0.39 eV (11% of ωB97M-V's).", "of_which_eV": {"zero-point": 0.01, "spin–orbit": 0.05}}, "anion's_vertical_detachment_energy": {"eV": {"ωB97M-V": 3.75, "PBE0-D3(BJ)": 3.58, "r²SCAN-D4": 3.38, "B2GP-PLYP-D3(BJ)": 3.77, "CCSD(T)": 3.74}, "agreement": "They agree on its sign, and span 0.39 eV (10% of ωB97M-V's).", "of_which_eV": {"spin–orbit": -0.01}}, "the_ion's_relaxation_from_the_neutral's_structure_in_ωB97M-V_eV": -0.14, "the_extra_electron's_orbital_in_the_relaxed_anion_in_ωB97M-V": {"percent_on": {"Pt 5d": 70, "Cl 3p": 29}, "rms_radius_Å": 1.7, "without_that_electron_it_is_a": "triplet"}}, "breaking": {"a_threshold_is": "The least energy that an electron has to bring, for two parts at rest in their lowest forms. An ion can appear later than that, since no barrier or rate of breaking is calculated, and attachment happens only at the molecule's resonances, which aren't calculated either. A negative threshold means that the step gives out energy. To break a bond into neutrals or an ion pair, an electron usually has to excite the molecule first, which can take several eV more than the energy given. Only the breaks that are listed were calculated, and another, such as one within a ligand or the loss of H2 or HX, may need less.", "breaks": [{"parts": [{"species": "PtCl", "name": "platinum monochloride", "spins": {"PtCl": "doublet", "PtCl⁺": "triplet", "PtCl⁻": "singlet"}, "in_ωB97M-V_eV": {"adiabatic ionisation energy": 9.57, "adiabatic electron affinity": 2.03}}, {"species": "Cl", "name": "chlorine atom", "spins": {"Cl": "doublet", "Cl⁺": "triplet", "Cl⁻": "singlet"}, "in_ωB97M-V_eV": {"adiabatic ionisation energy": 12.99, "adiabatic electron affinity": 3.59}}], "thresholds": [{"bond dissociation energy at 0 K": "PtCl2 → PtCl + Cl", "eV": {"ωB97M-V": 3.34, "PBE0-D3(BJ)": 3.65, "r²SCAN-D4": 4.14, "B2GP-PLYP-D3(BJ)": 3.49, "CCSD(T)": 3.56}, "agreement": "They agree on its sign, and span 0.80 eV (24% of ωB97M-V's).", "of_which_eV": {"zero-point": -0.04, "spin–orbit": -0.13}}, {"dissociative ionisation": "e⁻ + PtCl2 → PtCl⁺ + Cl + 2 e⁻", "eV": {"ωB97M-V": 12.9, "PBE0-D3(BJ)": 13.12, "r²SCAN-D4": 13.49, "B2GP-PLYP-D3(BJ)": 13.03, "CCSD(T)": 13.11}, "agreement": "They agree on its sign, and span 0.59 eV (5% of ωB97M-V's).", "of_which_eV": {"zero-point": -0.03, "spin–orbit": -0.23}, "dissociation_energy_of_PtCl2⁺_into_these_in_ωB97M-V_eV": 2.34}, {"dissociative ionisation": "e⁻ + PtCl2 → PtCl + Cl⁺ + 2 e⁻", "eV": {"ωB97M-V": 16.32, "PBE0-D3(BJ)": 16.62, "r²SCAN-D4": 17.17, "B2GP-PLYP-D3(BJ)": 16.37, "CCSD(T)": 16.46}, "agreement": "They agree on its sign, and span 0.85 eV (5% of ωB97M-V's).", "of_which_eV": {"zero-point": -0.04, "spin–orbit": -0.1}, "dissociation_energy_of_PtCl2⁺_into_these_in_ωB97M-V_eV": 5.76}, {"dissociative attachment": "e⁻ + PtCl2 → PtCl⁻ + Cl", "eV": {"ωB97M-V": 1.31, "PBE0-D3(BJ)": 1.48, "r²SCAN-D4": 1.77, "B2GP-PLYP-D3(BJ)": 1.11, "CCSD(T)": 1.14}, "agreement": "They agree on its sign, and span 0.66 eV (50% of ωB97M-V's).", "of_which_eV": {"zero-point": -0.04, "spin–orbit": 0.18}, "dissociation_energy_of_PtCl2⁻_into_these_in_ωB97M-V_eV": 4.93}, {"dissociative attachment": "e⁻ + PtCl2 → PtCl + Cl⁻", "eV": {"ωB97M-V": -0.25, "PBE0-D3(BJ)": 0.13, "r²SCAN-D4": 0.57, "B2GP-PLYP-D3(BJ)": -0.02, "CCSD(T)": 0.03}, "agreement": "They disagree on its sign, and span 0.82 eV (328% of ωB97M-V's).", "of_which_eV": {"zero-point": -0.04, "spin–orbit": -0.09}, "dissociation_energy_of_PtCl2⁻_into_these_in_ωB97M-V_eV": 3.37}, {"ion pair": "e⁻ + PtCl2 → PtCl⁺ + Cl⁻ + e⁻", "eV": {"ωB97M-V": 9.32, "PBE0-D3(BJ)": 9.6, "r²SCAN-D4": 9.92, "B2GP-PLYP-D3(BJ)": 9.52, "CCSD(T)": 9.58}, "agreement": "They agree on its sign, and span 0.60 eV (6% of ωB97M-V's).", "of_which_eV": {"zero-point": -0.03, "spin–orbit": -0.19}}]}], "notes": ["In ωB97M-V the lowest dissociative ionisation here is e⁻ + PtCl2 → PtCl⁺ + Cl + 2 e⁻, at 12.90 eV. It's the lowest in the other methods too.", "In ωB97M-V the lowest dissociative attachment here is e⁻ + PtCl2 → PtCl + Cl⁻, at -0.25 eV. It's the lowest in the other methods too."]}, "structures": [{"species": "PtCl2", "spin": "triplet", "⟨S²⟩_in_ωB97M-V": 2.01, "spins_relaxed": ["singlet", "triplet"], "electronic_energies_of_other_low_spins_over_this_one_eV": {"singlet": {"ωB97M-V": 0.28, "PBE0-D3(BJ)": 0.26, "r²SCAN-D4": 0.25, "B2GP-PLYP-D3(BJ)": 0.27, "note": "This is a mixture of spins (⟨S²⟩ is 1.01 in ωB97M-V), so the pure singlet's gap may differ much. It's probably about twice as large."}}, "in_ωB97X-D3(BJ)": {"parts": [{"part": "Pt", "count": 1, "Hirshfeld_charge_e": 0.28, "Hirshfeld_spin": 1.29}, {"part": "Cl", "count": 2, "distances_Å": {"Pt–Cl": 2.159}, "Hirshfeld_charge_e": -0.14, "Hirshfeld_spin": 0.35}], "angles_degrees": {"Cl–Pt–Cl": [180]}, "zero_point_energy_eV": 0.062, "harmonic_wavenumbers_cm⁻¹": "75 75 412 437", "atoms_Å": "Pt 0.000 0.000 0.000; Cl -1.806 0.467 1.087; Cl 1.805 -0.471 -1.087"}}, {"species": "PtCl2⁺", "spin": "quartet", "⟨S²⟩_in_ωB97M-V": 3.76, "spins_relaxed": ["doublet", "quartet"], "electronic_energies_of_other_low_spins_over_this_one_eV": {"doublet": {"ωB97M-V": 0.15, "PBE0-D3(BJ)": 0.23, "r²SCAN-D4": 0.14, "B2GP-PLYP-D3(BJ)": 0.11}}, "starts_relaxed": {"by the learned potential": 36, "by DFT": 12}, "in_ωB97X-D3(BJ)": {"parts": [{"part": "Pt", "count": 1, "Hirshfeld_charge_e": 0.75, "Hirshfeld_spin": 1.82}, {"part": "Cl", "count": 2, "distances_Å": {"Pt–Cl": 2.132}, "Hirshfeld_charge_e": 0.12, "Hirshfeld_spin": 0.59}], "angles_degrees": {"Cl–Pt–Cl": [180]}, "zero_point_energy_eV": 0.068, "harmonic_wavenumbers_cm⁻¹": "71 72 457 490", "atoms_Å": "Pt 0.000 0.000 0.000; Cl -1.784 0.446 1.079; Cl 1.780 -0.446 -1.085"}}, {"species": "PtCl2⁻", "spin": "doublet", "⟨S²⟩_in_ωB97M-V": 0.75, "starts_relaxed": {"by the learned potential": 20, "by DFT": 6}, "in_ωB97X-D3(BJ)": {"parts": [{"part": "Pt", "count": 1, "Hirshfeld_charge_e": -0.13, "Hirshfeld_spin": 0.81}, {"part": "Cl", "count": 2, "distances_Å": {"Pt–Cl": 2.259}, "Hirshfeld_charge_e": -0.44, "Hirshfeld_spin": 0.1}], "angles_degrees": {"Cl–Pt–Cl": [180]}, "zero_point_energy_eV": 0.052, "harmonic_wavenumbers_cm⁻¹": "68 89 330 345", "atoms_Å": "Pt 0.000 0.000 0.000; Cl -1.887 0.495 1.139; Cl 1.885 -0.502 -1.139"}}], "run_times": ["ωB97X-D3(BJ) relaxations of a neutral species, with its vibrations, and its single points in four functionals and with spin–orbit coupling, and its ions at that structure, its Hartree–Fock orbitals and its dipole in small fields, in PySCF, 3 runs (1 to 3 atoms): 20 to 477 s each on 4 vCPUs (AMD EPYC).", "CCSD(T) in a quadruple-zeta basis, in PySCF, 9 runs (2 to 3 atoms): 101 to 597 s each on 8 vCPUs (AMD EPYC).", "search over the ions' shapes, conformers and spins, with the learned potential OrbMol-v2 (3 atoms): 13 s on 4 vCPUs (Intel Xeon).", "ωB97X-D3(BJ) relaxations of a cation, with its vibrations, and its single points in four functionals and with spin–orbit coupling, in PySCF, 3 runs (1 to 3 atoms): 14 to 409 s each on 4 vCPUs (AMD EPYC, Intel Xeon).", "ωB97X-D3(BJ) relaxations of an anion, with its vibrations, and its single points in four functionals and with spin–orbit coupling, in PySCF, 3 runs (1 to 3 atoms): 13 to 455 s each on 4 vCPUs (AMD EPYC, Intel Xeon).", "CCSD(T) in a quadruple-zeta basis, in PySCF, 3 runs (1 atoms): 6 to 10 s each on 4 vCPUs (AMD EPYC)."]}